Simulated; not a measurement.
{"formula": "TlBiS2", "space_group": "R-3m", "property": "relaxed structure and ground state", "method": {"name": "PBEsol", "program": "VASP 6.6.1", "in_general": "The crystal is relaxed with density functional theory in VASP, a plane-wave PAW code, using PBEsol, a GGA functional, with spin. DFT starts from a learned potential's guess (PET-MAD or PET-OMat) where that lies near the starting structure, and from the starting structure too where the guess goes far. A few collinear magnetic orders are tried wherever a moment survives, and the relaxation keeps the starting symmetry unless such an order lowers it. All this is at 0 K, for perfectly ordered crystals, without zero-point energy, spin–orbit coupling, a Hubbard U or long-range dispersion forces. VASP gives the energies, forces and stresses, and our own optimiser moves the atoms and the cell, with the stress corrected for the finite cutoff.", "caveats": ["Spin–orbit coupling, which is left out, may narrow or close this gap. In our tests on 266 insulators with bismuth, pooled over methods from PBE and r²SCAN to hybrids and G₀W₀, it took 0.45 eV off the gap in the median, and up to 1.7."]}, "structure": {"cell": {"a": 4.083, "c": 21.784}, "sites": [["Tl", "3a", 0, 0, 0], ["Bi", "3b", 0, 0, 0.5], ["S", "6c", 0, 0, 0.2385]], "relaxed_in": "PBEsol", "starting_structure": "a measured one from the Crystallography Open Database", "before_relaxation": {"space_group": "R-3m", "cell": {"a": 4.104, "c": 21.872}, "sites": [["Tl", "3a", 0, 0, 0], ["Bi", "3b", 0, 0, 0.5], ["S", "6c", 0, 0, 0.2376]]}}, "values": {"volume_Å3_per_atom": 26.2, "density_g_per_cm3": 7.56, "formation_energy_eV_per_atom": -0.417, "band_gap_eV": 0.19, "least_direct_gap_eV": 0.19, "magnetic_order": "none"}, "measured": ["Measured at 295 K: a = 4.104 Å and c = 21.872 Å (Teske and Bensch, Acta Crystallographica E, 2006; COD 2209681). The relaxed volume is 1.4% smaller. In the measured cell, the relaxed fractional coordinates put every atom within 0.02 Å of its measured place."], "notes_on_the_results": {"notes": ["Relaxed TlBiS₂: space group R-3m, 4 atoms in the primitive cell, 26.20 Å³ per atom, 7.56 g/cm³", "Neighbours: Tl has 6 S at 3.13 Å [TlS₆ octahedron, angles 81 to 99°]. Bi has 6 S at 2.83 Å [BiS₆ octahedron]. S has 3 Bi at 2.83 Å and 3 Tl at 3.13 Å.", "Formation energy: −0.417 eV per atom, from hcp Tl (space group P6_3/mmc), rhombohedral Bi (space group R-3m) and orthorhombic S₈ (space group Fddd).", "Magnetism: no moments survive from a start with parallel spins.", "Band gap (PBEsol): 0.19 eV, direct, at Γ. Spin–orbit coupling, which is left out, may narrow or close this gap. In our tests on 266 insulators with bismuth, pooled over methods from PBE and r²SCAN to hybrids and G₀W₀, it took 0.45 eV off the gap in the median, and up to 1.7."]}, "run_times": {"this_calculation": ["VASP, PBEsol single point (4 atoms, 49 k-points, spin-polarised, light settings): 16 s on 16 vCPUs (Intel Xeon).", "The learned potential PET-OMat, finite-difference Hessian to precondition DFT's relaxation, 2 runs (4 atoms): 8 to 11 s each on 4 vCPUs.", "VASP, PBEsol relaxation, 2 runs (4 atoms): 38 s (108 k-points, 4 steps) and 61 s (242 k-points, 3 steps) on 16 vCPUs (AMD EPYC).", "VASP, PBEsol single point with band energies (4 atoms, 242 k-points, bands at 173 k-points): 37 s on 16 vCPUs (AMD EPYC).", "Together these used 42 vCPU-minutes."]}}